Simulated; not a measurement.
{"material": "amorphous SiO₂/largely crystalline HfO₂ with an oxide layer of 75% Dy and 25% Al", "family": "dipole layers between amorphous silica and largely crystalline hafnia", "design": {"dopant": "Dy", "codopant": "Al", "share": 25}, "added_cations_1e14_per_cm2": {"Al": 1.81, "Dy": 5.44}, "method": "Learned potentials made this structure. NEP89 quenched the two films, and PET-MAD relaxed them, and then, with every mass set to 25 u, melted the middle of the stack at 5000 K, held it at 3200 K for 4.5 ps, cooled it to 1400 K in 9 ps and then to 100 K, and relaxed it. r²SCAN in our DFT code at 500 eV (PAW, Γ point, dipole correction) then relaxed it for up to 12 steps, towards 0.12 eV/Å. Atoms tagged 0 stayed where the potentials put them, and those tagged 2 moved as one body. The undoped stacks' and crystalline oxides' values were calculated beforehand in our DFT code, with the same PAW files. A threshold shift is the vacuum step of a blank, which is the same stack with a layer of HfO₂, less this stack's. The learned potential is poor for open 4f shells, so it melted Y in place of Dy, and only the DFT relaxation tells the two apart. There Dy is trivalent, with its 4f electrons held in the core, so their levels are left out of the gap.", "check_against_measurements": "This method missed its check: for six elements, differences between mean shifts were 0.32 V off, where 0.25 was allowed and predicting no change gives 0.44. That supports a large change's direction, and not its size. The other quantities are unchecked. Measured with Al alone, in other stacks: +40 mV for each 10¹⁴/cm² (Suarez-Segovia et al., IEEE Electron Device Letters), and +0.12 V for 0.56 nm of its oxide (Zheng et al., IEEE Transactions on Electron Devices, 2022). Measured with Dy alone, in other stacks: about −0.25 V from a 1 nm cap, of which an unknown share reached the interface (Van Elshocht et al., Journal of Vacuum Science and Technology B 27, 209, 2009).", "limits": "There is no silicon channel, gate metal or fixed charge, and the layer was put at the interface by hand. The potentials have no explicit long-range electrostatics. PET-MAD's energies favour large dipoles more than r²SCAN's do, so it probably exaggerates differences between layers. The slab's free faces can set its gap. The melt's height is fixed by an assumed volume for each oxide, which the added thickness mostly repeats.", "note": "This is one small glass. Its step scatters from glass to glass by 0.6 to 1.2 V, depending on the layer, so only the mean of many is a prediction. A state's shares are as our DFT code divides it among the atoms, and another division would give other shares.", "caution": "Some of these results are doubtful; see the notes after them.", "zero_of_the_shifts": "The blank only adds HfO₂ to HfO₂, which should shift nothing, yet its vacuum step lies 0.26 ± 0.05 V from that of the stack with no layer, for an unknown cause. So the zero of these shifts is unsure by about that much, and those from the blank were mostly more negative than the measured ones.", "threshold_shift_of_all_cells_V": {"mean": -0.287, "standard_error": 0.082, "cells": 128, "mean_from_the_stack_with_no_layer": -0.023}, "r2SCAN": {"vacuum_step_hafnia_less_silica_eV": -1.093, "slab_gap_eV": 4.184, "highest_filled_state_shares": {"O": 0.95, "Si": 0.03, "Hf": 0.01, "Dy": 0.02, "Al": 0.0}, "lowest_empty_state_shares": {"O": 0.52, "Si": 0.02, "Hf": 0.29, "Dy": 0.18, "Al": 0.0}, "threshold_shift_V": -0.732, "largest_force_left_eV_per_angstrom": 0.068, "dopants": {"Al": {"effective_coordination_number": 3.9, "oxygen_bond_angstrom": 1.77, "share_of_its_oxygens_on_Si": 0.38, "share_of_its_oxygens_on_Hf": 0.5}, "Dy": {"effective_coordination_number": 5.18, "oxygen_bond_angstrom": 2.256, "share_of_its_oxygens_on_Si": 0.24, "share_of_its_oxygens_on_Hf": 0.62}}, "Si_O_Si_bridges": 45, "oxygens_on_one_Si": 6, "O_O_bonds": 0}, "structure_from_the_learned_potentials": {"cell_angstrom": [10.5, 10.5, 29.0], "elements": "O Si O O O O O O Si Si O O O Si O O O Si O O Si O O O Si Si O Si Si Si Si O O O O O O Si Si O Si O Si O O O O O Si Si O O O Si O O O Si O O Si O Si O O Si Si O O O O O Hf O O O Hf O O O O O O O O O Hf O Hf O O O O O O O Hf O O O O O Hf O Hf O O O Hf O Hf Hf Hf O O O Hf O Hf Hf O O O Hf Hf O Hf O Hf O O Hf O O O Hf O Hf Hf Hf O Hf O O O O Dy Dy O Dy O Al O O O O O O Al Dy Dy Dy O O", "tags": "11000011000111110101000110110001100010001001010111000100100101010110100021211122221122221212212211122111121222221212111121122122212211111212211111111111111111111111", "positions_angstrom": [[2.012, 3.137, 12.646], [0.78, 1.164, 9.348], [7.84, 9.416, 5.687], [8.157, 5.403, 7.476], [1.144, 0.239, 5.933], [3.814, 4.537, 5.674], [6.702, 8.647, 10.271], [6.853, 0.831, 9.679], [5.002, 1.686, 6.209], [2.759, 5.348, 6.636], [5.724, 2.92, 5.463], [4.035, 1.064, 12.419], [4.599, 10.139, 10.147], [4.267, 10.12, 11.76], [9.538, 4.273, 12.759], [6.339, 6.837, 12.308], [7.448, 3.324, 8.984], [9.769, 5.133, 11.422], [1.737, 1.59, 8.055], [2.893, 9.262, 11.993], [8.158, 5.497, 5.848], [0.932, 2.723, 5.735], [3.029, 6.828, 6.055], [9.176, 4.898, 9.939], [9.527, 8.246, 11.707], [9.995, 9.21, 8.739], [9.672, 8.584, 10.153], [1.706, 3.559, 11.092], [6.322, 9.556, 6.253], [4.019, 7.942, 6.671], [8.679, 4.283, 8.526], [5.164, 5.513, 10.035], [9.534, 6.661, 11.852], [1.177, 5.092, 6.535], [6.14, 9.698, 7.87], [0.122, 8.522, 5.69], [0.191, 3.382, 15.147], [4.744, 5.787, 8.533], [5.435, 4.437, 5.918], [9.903, 0.354, 8.788], [5.759, 5.696, 13.377], [5.652, 0.36, 5.592], [0.051, 3.935, 6.313], [4.774, 4.697, 12.445], [9.838, 3.474, 7.708], [5.429, 2.898, 10.374], [8.956, 8.503, 7.726], [1.286, 0.126, 10.517], [1.438, 9.995, 12.038], [6.263, 2.249, 9.144], [4.578, 7.365, 8.107], [5.369, 8.294, 5.839], [9.338, 4.465, 5.359], [6.639, 8.351, 11.887], [8.583, 6.984, 5.448], [2.973, 9.179, 6.58], [0.749, 2.572, 10.216], [1.333, 9.26, 6.537], [5.412, 1.902, 7.754], [3.14, 3.859, 10.477], [9.041, 8.372, 6.104], [5.515, 9.35, 12.499], [1.845, 1.586, 6.436], [8.15, 8.758, 12.411], [5.596, 4.886, 7.48], [4.659, 4.212, 10.908], [6.07, 9.916, 9.465], [3.397, 1.702, 6.026], [0.307, 8.893, 12.433], [3.217, 5.222, 8.219], [0.969, 8.95, 8.094], [6.674, 5.241, 5.219], [6.426, 7.736, 23.355], [1.301, 2.486, 19.918], [10.382, 5.997, 23.728], [9.281, 6.03, 20.02], [4.62, 0.816, 15.918], [9.272, 2.511, 20.03], [2.324, 9.494, 23.775], [5.129, 9.485, 23.724], [2.642, 4.238, 21.951], [10.423, 4.249, 21.765], [6.552, 9.526, 19.952], [6.558, 2.468, 19.863], [2.324, 5.988, 23.769], [7.898, 0.739, 21.964], [6.424, 0.737, 23.351], [7.57, 9.49, 23.781], [0.131, 4.26, 19.618], [10.429, 0.74, 21.768], [3.112, 1.778, 15.075], [10.374, 2.501, 23.719], [2.648, 0.738, 21.96], [1.302, 5.98, 19.951], [5.179, 7.73, 21.766], [7.901, 7.743, 21.97], [5.402, 7.707, 19.7], [4.001, 6.015, 20.141], [6.82, 7.738, 18.258], [5.172, 4.235, 21.759], [2.318, 2.493, 23.77], [1.577, 0.994, 17.788], [5.45, 0.756, 19.638], [9.283, 9.469, 20.116], [2.75, 2.589, 18.516], [10.431, 7.754, 21.775], [4.051, 4.238, 18.177], [7.895, 4.244, 21.958], [3.762, 5.988, 22.242], [7.565, 2.49, 23.77], [9.013, 5.993, 22.254], [1.175, 4.242, 23.348], [2.754, 5.924, 18.531], [5.178, 0.732, 21.763], [4.062, 9.482, 19.936], [5.127, 5.981, 23.72], [7.963, 9.495, 18.493], [9.42, 0.661, 18.11], [0.213, 7.755, 19.591], [7.968, 5.928, 18.357], [5.123, 2.488, 23.717], [1.279, 9.515, 19.674], [4.232, 1.129, 17.922], [1.18, 7.743, 23.358], [1.175, 0.742, 23.353], [6.529, 5.924, 19.88], [3.764, 9.489, 22.247], [7.57, 5.986, 23.779], [9.008, 2.494, 22.245], [4.179, 9.443, 16.161], [10.38, 9.501, 23.739], [3.759, 2.489, 22.24], [4.011, 2.444, 20.12], [10.166, 6.207, 14.888], [7.796, 6.33, 16.32], [8.046, 2.496, 18.33], [6.863, 0.732, 18.064], [6.42, 4.238, 23.346], [0.215, 0.718, 19.638], [9.017, 9.494, 22.259], [2.649, 7.741, 21.963], [5.467, 4.201, 19.631], [9.328, 4.269, 18.046], [7.451, 9.268, 16.353], [6.311, 0.906, 15.039], [1.61, 7.546, 17.975], [0.932, 4.806, 13.86], [8.588, 4.461, 15.163], [4.249, 7.389, 17.98], [9.311, 7.967, 15.762], [4.979, 6.486, 14.561], [2.72, 1.683, 13.37], [6.932, 4.786, 13.945], [8.42, 2.162, 16.253], [9.394, 7.874, 18.006], [1.576, 4.245, 18.079], [9.478, 10.302, 15.27], [0.931, 4.995, 11.284], [7.848, 0.451, 15.713], [2.852, 9.382, 18.086], [5.687, 7.71, 16.193], [0.155, 1.444, 15.998], [6.845, 4.19, 18.042], [1.372, 0.581, 13.221]]}, "structure_after_r2SCAN": {"cell_angstrom": [10.5, 10.5, 29.0], "elements": "O Si O O O O O O Si Si O O O Si O O O Si O O Si O O O Si Si O Si Si Si Si O O O O O O Si Si O Si O Si O O O O O Si Si O O O Si O O O Si O O Si O Si O O Si Si O O O O O Hf O O O Hf O O O O O O O O O Hf O Hf O O O O O O O Hf O O O O O Hf O Hf O O O Hf O Hf Hf Hf O O O Hf O Hf Hf O O O Hf Hf O Hf O Hf O O Hf O O O Hf O Hf Hf Hf O Hf O O O O Dy Dy O Dy O Al O O O O O O Al Dy Dy Dy O O", "tags": "11000011000111110101000110110001100010001001010111000100100101010110100021211122221122221212212211122111121222221212111121122122212211111212211111111111111111111111", "positions_angstrom": [[2.019, 3.084, 12.482], [0.763, 1.169, 9.334], [7.84, 9.416, 5.687], [8.157, 5.403, 7.476], [1.144, 0.239, 5.933], [3.814, 4.537, 5.674], [6.769, 8.6, 10.244], [6.899, 0.791, 9.659], [5.002, 1.686, 6.209], [2.759, 5.348, 6.636], [5.724, 2.92, 5.463], [4.063, 0.965, 12.35], [4.64, 10.04, 10.146], [4.279, 10.003, 11.746], [9.618, 4.262, 12.627], [6.346, 6.67, 12.173], [7.448, 3.324, 8.984], [9.867, 5.146, 11.331], [1.737, 1.59, 8.055], [2.865, 9.205, 11.975], [8.158, 5.497, 5.848], [0.932, 2.723, 5.735], [3.029, 6.828, 6.055], [9.193, 4.953, 9.888], [9.557, 8.24, 11.69], [9.995, 9.21, 8.739], [9.653, 8.635, 10.16], [1.7, 3.522, 10.955], [6.322, 9.556, 6.253], [4.019, 7.942, 6.671], [8.679, 4.283, 8.526], [5.147, 5.435, 10.015], [9.694, 6.671, 11.78], [1.177, 5.092, 6.535], [6.14, 9.698, 7.87], [0.122, 8.522, 5.69], [0.319, 3.417, 14.865], [4.744, 5.787, 8.533], [5.435, 4.437, 5.918], [9.903, 0.354, 8.788], [5.684, 5.503, 13.2], [5.652, 0.36, 5.592], [0.051, 3.935, 6.313], [4.617, 4.559, 12.324], [9.838, 3.474, 7.708], [5.438, 2.8, 10.35], [8.956, 8.503, 7.726], [1.295, 0.187, 10.554], [1.457, 10.021, 12.053], [6.296, 2.207, 9.123], [4.578, 7.365, 8.107], [5.369, 8.294, 5.839], [9.338, 4.465, 5.359], [6.64, 8.197, 11.824], [8.583, 6.984, 5.448], [2.973, 9.179, 6.58], [0.646, 2.59, 10.142], [1.333, 9.26, 6.537], [5.412, 1.902, 7.754], [3.123, 3.69, 10.271], [9.041, 8.372, 6.104], [5.486, 9.147, 12.473], [1.845, 1.586, 6.436], [8.141, 8.58, 12.441], [5.596, 4.886, 7.48], [4.603, 4.091, 10.792], [6.112, 9.878, 9.463], [3.397, 1.702, 6.026], [0.28, 8.962, 12.443], [3.217, 5.222, 8.219], [0.969, 8.95, 8.094], [6.674, 5.241, 5.219], [6.209, 7.828, 22.659], [1.101, 2.58, 19.189], [10.166, 6.089, 23.032], [9.078, 6.11, 19.305], [4.866, 0.936, 15.544], [9.07, 2.623, 19.319], [2.107, 9.585, 23.079], [4.912, 9.577, 23.028], [2.426, 4.33, 21.255], [10.206, 4.341, 21.069], [6.35, 9.669, 19.194], [6.374, 2.53, 19.149], [2.108, 6.079, 23.073], [7.682, 0.831, 21.268], [6.208, 0.828, 22.655], [7.354, 9.582, 23.085], [-0.064, 4.36, 18.911], [10.213, 0.832, 21.072], [3.31, 2.047, 14.916], [10.158, 2.592, 23.023], [2.432, 0.83, 21.264], [1.101, 6.085, 19.28], [4.963, 7.822, 21.07], [7.684, 7.835, 21.274], [5.194, 7.801, 19.015], [3.801, 6.111, 19.447], [6.63, 7.818, 17.583], [4.955, 4.327, 21.063], [2.102, 2.584, 23.074], [1.313, 1.025, 17.138], [5.217, 0.86, 18.99], [9.077, 9.54, 19.438], [2.545, 2.676, 17.781], [10.214, 7.846, 21.079], [3.851, 4.327, 17.476], [7.678, 4.336, 21.262], [3.546, 6.079, 21.546], [7.349, 2.581, 23.074], [8.796, 6.085, 21.558], [0.958, 4.334, 22.652], [2.545, 6.04, 17.858], [4.961, 0.824, 21.068], [3.854, 9.528, 19.309], [4.911, 6.073, 23.024], [7.779, 9.589, 17.776], [9.114, 0.722, 17.488], [0.022, 7.867, 18.911], [7.753, 6.014, 17.676], [4.907, 2.58, 23.021], [1.086, 9.617, 19.016], [3.908, 1.082, 17.444], [0.964, 7.835, 22.662], [0.959, 0.834, 22.657], [6.315, 6.005, 19.182], [3.548, 9.58, 21.551], [7.354, 6.078, 23.083], [8.792, 2.585, 21.549], [4.172, 9.626, 15.568], [10.164, 9.593, 23.043], [3.542, 2.581, 21.544], [3.798, 2.597, 19.43], [10.265, 6.224, 14.587], [7.698, 6.441, 15.654], [7.86, 2.582, 17.617], [6.478, 0.903, 17.182], [6.204, 4.329, 22.651], [0.003, 0.802, 18.952], [8.8, 9.585, 21.563], [2.433, 7.833, 21.267], [5.256, 4.278, 18.929], [9.121, 4.347, 17.308], [7.34, 9.377, 15.702], [6.305, 0.951, 14.279], [1.413, 7.664, 17.304], [1.137, 4.88, 13.737], [8.667, 4.458, 14.757], [4.052, 7.522, 17.306], [9.197, 8.014, 15.112], [4.819, 6.313, 14.289], [2.835, 1.752, 13.275], [6.844, 4.551, 13.685], [8.394, 2.196, 15.563], [9.204, 8.018, 17.339], [1.376, 4.382, 17.408], [9.389, 10.296, 14.58], [1.016, 4.997, 11.145], [7.817, 0.513, 14.964], [2.685, 9.512, 17.424], [5.544, 7.857, 15.58], [0.149, 1.373, 15.272], [6.645, 4.266, 17.342], [1.467, 0.592, 13.284]]}, "notes_on_the_results": {"known_limit": "Where our DFT code holds a lanthanide's 4f shell in the core, it uses pslibrary's PAW files with an added f projector. That projector was set by agreement with VASP, so a repeat in VASP isn't wholly independent. "}, "run_times": ["melt and quench of 2 cells with the learned potential PET-MAD, 64 runs (164 atoms): 2,226 to 5,604 s each on 4 vCPUs (AMD EPYC, Intel Xeon).", "r²SCAN relaxation in our DFT code, 128 runs (164 atoms): 126 to 999 s each on 16 vCPUs (AMD EPYC, Intel Xeon).", "HSE06 single point in our DFT code, 4 runs (164 atoms): 630 to 1,630 s each on 16 vCPUs (AMD EPYC, Intel Xeon)."]}